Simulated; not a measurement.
{"formula": "InGaHfF6", "space_group": "C2", "property": "large polarons", "method": {"name": "r²SCAN, by Fröhlich's model and Feynman's solution of it, from the band masses, the Born charges and the vibrations at Γ", "program": "dft", "known_error": "In our tests on six simple semiconductors and halides, the electrons' coupling lay within 20% of the value that follows from measurements in five (listed by Devreese, arXiv:cond-mat/0004497) and was half of it in CuCl (whose measured phonon we took from memory), and holes, edges of d or f bands and compounds of Pb, Bi or Po weren't tested."}, "notes": ["Spin–orbit coupling is left out. Where an edge is made of the levels of In or Hf, other than s levels, it can change that carrier's mass severalfold, and the other values change with the mass.", "Masses are in electron masses, at the polar phonons' energy from each band edge, and α is the Fröhlich coupling. The model leaves out short-range forces, which can trap a carrier whatever its α.", "Here k is in the reciprocal vectors of the cell that is given.", "The remaining notes are on the crystal's structure and ground state.", "The gap of a halide in r²SCAN is typically 25 to 35% too narrow, by our tests."], "caution": "Some of these results are doubtful; see the notes after them.", "values": {"electron_frohlich_coupling": null, "electron_polaron_binding_meV": null, "electron_polaron_mass_m_e": null, "hole_frohlich_coupling": null, "hole_polaron_binding_meV": null, "hole_polaron_mass_m_e": null, "mean_longitudinal_polar_phonon_meV": null}, "structure": {"cell": {"a": 6.009, "b": 11.808, "c": 5.027, "beta": 87.19}, "sites": [["In", "2a", 0, 0, 0], ["Ga", "2b", 0, 0.348, 0.5], ["Hf", "2b", 0, 0.6941, 0.5], ["F", "4c", 0.1229, 0.5785, 0.2514], ["F", "4c", 0.1261, 0.8201, 0.2625], ["F", "4c", 0.2034, 0.2063, 0.3262]], "relaxed_in": "r²SCAN", "starting_structure": "a calculated one from the Alexandria database"}, "ground_state": {"method": "r²SCAN", "program": "dft", "energy_above_hull_meV_per_atom": 167, "magnetic_order": "none"}, "notes_on_the_results": {"notes": ["A vibration at Γ is imaginary, at 57i cm⁻¹, so the crystal would distort. That vibration's kinetic energy is 83% F and 13% Ga.", "ε∞ is 2.75. What follows is for the undistorted crystal, and leaves out any vibration that stays imaginary with the long wave's own field. By the others, 1/ε∞ − 1/ε₀, as a mean over directions, is 0.329. The longitudinal polar modes that screen most lie between 11 and 66 meV. One mean stands for them only roughly. Of all this, only ε∞ counts as a value.", "Electrons, at a point near k = (0.55, 0.04, 0.49): the conductivity mass is 1.5, and α uses ⟨√m⟩² = 2.2. Summed over the polar modes, α is 11.19, and with a mean phonon of 29 meV the length √(ħ/2mω) is 7.8 Å. The polaron is bound by 465 meV, and its mass is 3000. With the band's anisotropy, the coupling is taken to add to the polaron's mass as α = 18.38 would in a round band. By direction and band, the masses run from about 0.61 to 27 or more, so one mass stands for them only roughly. The polaron's binding and mass are unsure, since so strongly coupled a carrier may well trap itself and hop, which a large polaron's model doesn't describe. None of these numbers for the electrons counts as a value, since the crystal would distort.", "Holes, at Γ: the conductivity mass is 1.8, and α uses ⟨√m⟩² = 2.0. Summed over the polar modes, α is 10.91, and with a mean phonon of 28 meV the length √(ħ/2mω) is 8.4 Å. The polaron is bound by 427 meV, and its mass is 470. By direction and band, the masses run from about 1.3 to 4.4 or more, so one mass stands for them only roughly. The polaron's binding and mass are unsure, since so strongly coupled a carrier may well trap itself and hop, which a large polaron's model doesn't describe. None of these numbers for the holes counts as a value, since the crystal would distort.", "The remaining notes are on the crystal's structure and ground state.", "The crystal's relaxation moved far from the starting structure."]}, "run_times": {"this_property": ["r²SCAN DFPT Γ-point phonons, permittivity and Born charges with their ground state (9 atoms, 48 k-points, further k-points of its own for the field's response): 13 s on 16 vCPUs (AMD EPYC).", "r²SCAN single point with band energies (9 atoms, 48 k-points, bands at 392 k-points): 13 s on 16 vCPUs (AMD EPYC).", "r²SCAN single point with band energies (9 atoms, 48 k-points, bands at 98 k-points): 35 s on 4 vCPUs (Intel Xeon).", "Together these used 9.3 vCPU-minutes."]}}